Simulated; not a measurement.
{"formula": "Sr4Ag2Ga", "space_group": "R-3m", "property": "electric field gradients and quadrupole couplings", "method": {"name": "r²SCAN", "program": "dft", "known_error": "In our tests on 74 crystals, 83 quadrupole couplings of various elements lay typically 10% from the measured ones, and within 25% four times in five, though small ones can be far off."}, "notes": ["The gradients are for atoms at rest. Vzz is the tensor's principal value of largest size. A coupling is the size of eQVzz/h, for the isotope's tabulated quadrupole moment Q (Stone, IAEA, INDC(NDS)-0833, 2021). A site's number counts its element's sites in the structure's order."], "caution": "Some of these results are doubtful; see the notes after them.", "structure": {"cell": {"a": 5.518, "c": 26.766}, "sites": [["Sr", "6c", 0, 0, 0.1233], ["Sr", "6c", 0, 0, 0.3732], ["Ag", "6c", 0, 0, 0.25], ["Ga", "3a", 0, 0, 0]], "relaxed_in": "r²SCAN", "starting_structure": "a calculated one from the Alexandria database"}, "values": {"sites": {"Sr1": {"Vzz_1e21_V_per_m2": -3.52, "asymmetry": 0.0, "isotope": "87Sr", "quadrupole_coupling_size_MHz": 25.9, "highest_NQR_line_MHz": 4.32}, "Sr2": {"Vzz_1e21_V_per_m2": 4.73, "asymmetry": 0.0, "isotope": "87Sr", "quadrupole_coupling_size_MHz": 34.9, "highest_NQR_line_MHz": 5.81}, "Ag": {"Vzz_1e21_V_per_m2": 0.04}, "Ga": {"Vzz_1e21_V_per_m2": 2.43, "asymmetry": 0.0, "Vzz_axis": "along c (towards a neighbouring Sr)", "isotope": "69Ga", "quadrupole_coupling_size_MHz": 10.1, "highest_NQR_line_MHz": 5.03}}}, "ground_state": {"method": "r²SCAN", "program": "dft", "energy_above_hull_meV_per_atom": 66, "magnetic_order": "none"}, "notes_on_the_results": {"notes": ["By Löwdin's projections, Ga's p orbital along the axis of Vzz holds 0.79 electrons, and the two across it 0.85 each on average. These counts move charge from anions to cations, so they compare only between sites with like neighbours, and to about 0.03 electron. In our tests an imbalance of under 0.2 electron followed the gradient poorly.", "At Sr1, Sr2 and Ag, a coarser mesh of k-points may change the gradient by up to a quarter, or by 0.04 × 10²¹ V/m² where it is small.", "At Ag the asymmetry comes out as 0.00. Only Vzz is given as a value, and it shows only that the gradient is near zero, since in a metal so small a one may be mostly the k-mesh's noise."]}, "run_times": {"this_property": ["r²SCAN single point with electric field gradients (7 atoms, 1,728 k-points): 12 s on 16 vCPUs (AMD EPYC).", "r²SCAN single point with electric field gradients (7 atoms, 864 k-points): 25 s on 4 vCPUs (AMD EPYC).", "r²SCAN single point (7 atoms, 392 k-points): 9 s on 4 vCPUs (AMD EPYC).", "Together these used 5.5 vCPU-minutes."]}}